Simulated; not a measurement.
{"material": "amorphous B₀.₆Sc₀.₄O₁.₅ on GaN", "family": "amorphous insulators on GaN and silicon carbide", "design": {"channel": "GaN", "host": "B", "guest": "Sc", "share": 0.4, "nitrogen": 0}, "what": "one periodic stack of amorphous B₀.₆Sc₀.₄O₁.₅ and GaN(0001), with two interfaces", "formula": "Ga120Sc20B30H18N120O84", "method": "Quenched from the melt with the learned potential PET-MAD, and partly relaxed in r²SCAN with the channel's inner planes held. The barriers use this stack's line-up, HSE06 edges for the channel, and dielectric-dependent PBE0 edges for the vibrating glass. The channel is two mirrored halves, whose backs are capped with hydrogen and face each other across a gap.", "check_against_measurements": {"summary": "Barriers for holes were compared with 18 photoemission values from three groups, mostly of simple oxides on GaN. A change of insulator within one group's values was 0.63 eV off, against 1.03 eV for predicting no change, but among the metal oxides alone it was hardly better than predicting no change. Barriers for electrons failed the same check (1.6 eV off, no better than no change), and oxynitrides, the interface's own dipole and the other properties are unchecked.", "properties": {"barrier for holes": {"bar": "missed, with an error in a change of 0.63 eV, where 0.5 was allowed and predicting no change gives 1.03", "least_change_taken_as_resolved": "0.65 eV"}}, "failed": {"barrier for electrons": "an error in a change of 1.63 eV, against a bar of 0.50 and 1.60 for predicting no change"}}, "known_limit": "Against 12 measured cases on GaN and SiC, ten of this method's conduction edges were within about 0.8 eV, as often high as low. MgO's was about 3 eV too low, and that of an oxide of Al and Ti 1.5 eV too high. So a change in the barrier for electrons between insulators was no better than predicting none.", "caveats": ["By our own rule, a cell is partly crystallised if its cations' strongest Bragg peak is over half a perfect crystal's. Glassy ones have 0.15 to 0.4 of it, and some lie between.", "The hybrid's gaps of these glasses can miss those of real films by about 2 eV either way. Silica's is 9.9 eV against a measured 8.9 (Afanas'ev and Stesmans, 2000), and MgO's barriers on GaN are 2.3 eV for holes and 0.1 for electrons, against a measured 1.2 and 2.8 (Supardan and colleagues, 2019)."], "quench_ps": 14.1, "partly_crystallised": false, "strongest_bragg_peak_of_the_cations": 0.177, "barriers_ev": {"electrons": 3.104, "holes": 1.498}, "r2scan_gap_at_one_k_point_ev": 2.217, "largest_force_left_ev_angstrom": 0.117, "structure_from_learned_potential": {"lattice_angstrom": [[9.567, 5.524, 0.0], [-9.567, 5.524, 0.0], [0.0, 0.0, 46.969]], "sites_fractional": [["Ga", 0.0078, 0.4986, 0.6001], ["Ga", 0.1636, 0.8342, 0.5983], ["Ga", 0.9965, 0.002, 0.5938], ["Ga", 0.1803, 0.341, 0.6], ["Ga", 0.3384, 0.6713, 0.5991], ["Ga", 0.332, 0.1645, 0.5988], ["Ga", 0.5013, 0.4999, 0.5945], ["Ga", 0.6723, 0.8367, 0.5972], ["Ga", 0.5011, 0.9995, 0.5977], ["Ga", 0.6656, 0.3323, 0.5954], ["Ga", 0.8334, 0.6628, 0.5943], ["Ga", 0.8336, 0.1698, 0.5968], ["N", 0.1697, 0.6706, 0.5849], ["N", 0.3318, 0.9982, 0.5845], ["N", 0.1681, 0.1703, 0.5842], ["N", 0.3374, 0.5056, 0.5835], ["N", 0.5047, 0.835, 0.5841], ["N", 0.4968, 0.3301, 0.5828], ["N", 0.6679, 0.6667, 0.5829], ["N", 0.8321, 0.0045, 0.5821], ["N", 0.6649, 0.1668, 0.5829], ["N", 0.839, 0.4966, 0.5838], ["N", 0.998, 0.8323, 0.583], ["N", 0.0082, 0.3327, 0.5851], ["Ga", 0.1671, 0.6672, 0.5431], ["Ga", 0.3331, 0.9997, 0.5427], ["Ga", 0.1679, 0.1688, 0.5424], ["Ga", 0.3329, 0.5008, 0.5421], ["Ga", 0.5003, 0.8333, 0.5426], ["Ga", 0.499, 0.332, 0.5417], ["Ga", 0.6665, 0.6671, 0.5415], ["Ga", 0.8324, 0.0008, 0.5413], ["Ga", 0.6661, 0.1661, 0.5418], ["Ga", 0.835, 0.4988, 0.5421], ["Ga", 0.0006, 0.8331, 0.5415], ["Ga", 0.0018, 0.3334, 0.5431], ["N", 0.0, 0.5, 0.5284], ["N", 0.1667, 0.8333, 0.5284], ["N", 0.0, 0.0, 0.5284], ["N", 0.1667, 0.3333, 0.5284], ["N", 0.3333, 0.6667, 0.5284], ["N", 0.3333, 0.1667, 0.5284], ["N", 0.5, 0.5, 0.5284], ["N", 0.6667, 0.8333, 0.5284], ["N", 0.5, 0.0, 0.5284], ["N", 0.6667, 0.3333, 0.5284], ["N", 0.8333, 0.6667, 0.5284], ["N", 0.8333, 0.1667, 0.5284], ["Ga", 0.0, 0.5, 0.4868], ["Ga", 0.1667, 0.8333, 0.4868], ["Ga", 0.0, 0.0, 0.4868], ["Ga", 0.1667, 0.3333, 0.4868], ["Ga", 0.3333, 0.6667, 0.4868], ["Ga", 0.3333, 0.1667, 0.4868], ["Ga", 0.5, 0.5, 0.4868], ["Ga", 0.6667, 0.8333, 0.4868], ["Ga", 0.5, 0.0, 0.4868], ["Ga", 0.6667, 0.3333, 0.4868], ["Ga", 0.8333, 0.6667, 0.4868], ["Ga", 0.8333, 0.1667, 0.4868], ["N", 0.1667, 0.6667, 0.4731], ["N", 0.3333, 1.0, 0.4731], ["N", 0.1667, 0.1667, 0.4731], ["N", 0.3333, 0.5, 0.4731], ["N", 0.5, 0.8333, 0.4731], ["N", 0.5, 0.3333, 0.4731], ["N", 0.6667, 0.6667, 0.4731], ["N", 0.8333, 1.0, 0.4731], ["N", 0.6667, 0.1667, 0.4731], ["N", 0.8333, 0.5, 0.4731], ["N", 0.0, 0.8333, 0.4731], ["N", 1.0, 0.3333, 0.4731], ["Ga", 0.1667, 0.6667, 0.4315], ["Ga", 0.3333, 1.0, 0.4315], ["Ga", 0.1667, 0.1667, 0.4315], ["Ga", 0.3333, 0.5, 0.4315], ["Ga", 0.5, 0.8333, 0.4315], ["Ga", 0.5, 0.3333, 0.4315], ["Ga", 0.6667, 0.6667, 0.4315], ["Ga", 0.8333, 1.0, 0.4315], ["Ga", 0.6667, 0.1667, 0.4315], ["Ga", 0.8333, 0.5, 0.4315], ["Ga", 0.0, 0.8333, 0.4315], ["Ga", 1.0, 0.3333, 0.4315], ["N", 0.0, 0.5, 0.4178], ["N", 0.1667, 0.8333, 0.4178], ["N", 0.0, 0.0, 0.4178], ["N", 0.1667, 0.3333, 0.4178], ["N", 0.3333, 0.6667, 0.4178], ["N", 0.3333, 0.1667, 0.4178], ["N", 0.5, 0.5, 0.4178], ["N", 0.6667, 0.8333, 0.4178], ["N", 0.5, 0.0, 0.4178], ["N", 0.6667, 0.3333, 0.4178], ["N", 0.8333, 0.6667, 0.4178], ["N", 0.8333, 0.1667, 0.4178], ["Ga", 0.0, 0.5, 0.3762], ["Ga", 0.1667, 0.8333, 0.3762], ["Ga", 0.0, 0.0, 0.3762], ["Ga", 0.1667, 0.3333, 0.3762], ["Ga", 0.3333, 0.6667, 0.3762], ["Ga", 0.3333, 0.1667, 0.3762], ["Ga", 0.5, 0.5, 0.3762], ["Ga", 0.6667, 0.8333, 0.3762], ["Ga", 0.5, 0.0, 0.3762], ["Ga", 0.6667, 0.3333, 0.3762], ["Ga", 0.8333, 0.6667, 0.3762], ["Ga", 0.8333, 0.1667, 0.3762], ["N", 0.1667, 0.6667, 0.3626], ["N", 0.3333, 1.0, 0.3626], ["N", 0.1667, 0.1667, 0.3626], ["N", 0.3333, 0.5, 0.3626], ["N", 0.5, 0.8333, 0.3626], ["N", 0.5, 0.3333, 0.3626], ["N", 0.6667, 0.6667, 0.3626], ["N", 0.8333, 1.0, 0.3626], ["N", 0.6667, 0.1667, 0.3626], ["N", 0.8333, 0.5, 0.3626], ["N", 0.0, 0.8333, 0.3626], ["N", 1.0, 0.3333, 0.3626], ["H", 0.3333, 1.0, 0.3408], ["H", 0.1667, 0.1667, 0.3408], ["H", 0.3333, 0.5, 0.3408], ["H", 0.5, 0.8333, 0.3408], ["H", 0.6667, 0.6667, 0.3408], ["H", 0.6667, 0.1667, 0.3408], ["H", 0.8333, 0.5, 0.3408], ["H", 0.0, 0.8333, 0.3408], ["H", 1.0, 0.3333, 0.3408], ["Ga", 0.9995, 0.5037, 0.0017], ["Ga", 0.1675, 0.8349, 0.001], ["Ga", 0.9971, 0.0061, 0.9993], ["Ga", 0.175, 0.336, 0.0003], ["Ga", 0.3218, 0.6617, 0.9996], ["Ga", 0.3276, 0.1598, 0.0021], ["Ga", 0.4992, 0.5042, 0.0017], ["Ga", 0.664, 0.8302, 0.9995], ["Ga", 0.4983, 0.9998, 0.0008], ["Ga", 0.6658, 0.3299, 0.002], ["Ga", 0.8299, 0.6654, 0.9995], ["Ga", 0.8318, 0.1638, 0.0002], ["N", 0.1626, 0.6692, 0.0153], ["N", 0.3343, 0.999, 0.0153], ["N", 0.165, 0.1673, 0.0149], ["N", 0.3333, 0.5026, 0.0148], ["N", 0.4942, 0.8288, 0.0119], ["N", 0.4974, 0.3321, 0.0123], ["N", 0.666, 0.6662, 0.0144], ["N", 0.8282, 0.998, 0.0141], ["N", 0.6677, 0.1657, 0.0154], ["N", 0.8304, 0.499, 0.0142], ["N", 0.9969, 0.8358, 0.0119], ["N", 0.0025, 0.333, 0.0115], ["Ga", 0.1669, 0.6676, 0.056], ["Ga", 0.3338, 0.9996, 0.0561], ["Ga", 0.1659, 0.1666, 0.0558], ["Ga", 0.3331, 0.5005, 0.0558], ["Ga", 0.4992, 0.8324, 0.0545], ["Ga", 0.4997, 0.3331, 0.0552], ["Ga", 0.6671, 0.6671, 0.0555], ["Ga", 0.8327, 0.9996, 0.0553], ["Ga", 0.667, 0.1662, 0.0561], ["Ga", 0.8332, 0.5003, 0.0556], ["Ga", 0.9995, 0.8339, 0.0545], ["Ga", 0.0004, 0.3328, 0.0547], ["N", 0.0, 0.5, 0.0689], ["N", 0.1667, 0.8333, 0.0689], ["N", 0.0, 0.0, 0.0689], ["N", 0.1667, 0.3333, 0.0689], ["N", 0.3333, 0.6667, 0.0689], ["N", 0.3333, 0.1667, 0.0689], ["N", 0.5, 0.5, 0.0689], ["N", 0.6667, 0.8333, 0.0689], ["N", 0.5, 0.0, 0.0689], ["N", 0.6667, 0.3333, 0.0689], ["N", 0.8333, 0.6667, 0.0689], ["N", 0.8333, 0.1667, 0.0689], ["Ga", 0.0, 0.5, 0.1106], ["Ga", 0.1667, 0.8333, 0.1106], ["Ga", 0.0, 0.0, 0.1106], ["Ga", 0.1667, 0.3333, 0.1106], ["Ga", 0.3333, 0.6667, 0.1106], ["Ga", 0.3333, 0.1667, 0.1106], ["Ga", 0.5, 0.5, 0.1106], ["Ga", 0.6667, 0.8333, 0.1106], ["Ga", 0.5, 0.0, 0.1106], ["Ga", 0.6667, 0.3333, 0.1106], ["Ga", 0.8333, 0.6667, 0.1106], ["Ga", 0.8333, 0.1667, 0.1106], ["N", 0.1667, 0.6667, 0.1242], ["N", 0.3333, 1.0, 0.1242], ["N", 0.1667, 0.1667, 0.1242], ["N", 0.3333, 0.5, 0.1242], ["N", 0.5, 0.8333, 0.1242], ["N", 0.5, 0.3333, 0.1242], ["N", 0.6667, 0.6667, 0.1242], ["N", 0.8333, 1.0, 0.1242], ["N", 0.6667, 0.1667, 0.1242], ["N", 0.8333, 0.5, 0.1242], ["N", 0.0, 0.8333, 0.1242], ["N", 1.0, 0.3333, 0.1242], ["Ga", 0.1667, 0.6667, 0.1659], ["Ga", 0.3333, 1.0, 0.1659], ["Ga", 0.1667, 0.1667, 0.1659], ["Ga", 0.3333, 0.5, 0.1659], ["Ga", 0.5, 0.8333, 0.1659], ["Ga", 0.5, 0.3333, 0.1659], ["Ga", 0.6667, 0.6667, 0.1659], ["Ga", 0.8333, 1.0, 0.1659], ["Ga", 0.6667, 0.1667, 0.1659], ["Ga", 0.8333, 0.5, 0.1659], ["Ga", 0.0, 0.8333, 0.1659], ["Ga", 1.0, 0.3333, 0.1659], ["N", 0.0, 0.5, 0.1795], ["N", 0.1667, 0.8333, 0.1795], ["N", 0.0, 0.0, 0.1795], ["N", 0.1667, 0.3333, 0.1795], ["N", 0.3333, 0.6667, 0.1795], ["N", 0.3333, 0.1667, 0.1795], ["N", 0.5, 0.5, 0.1795], ["N", 0.6667, 0.8333, 0.1795], ["N", 0.5, 0.0, 0.1795], ["N", 0.6667, 0.3333, 0.1795], ["N", 0.8333, 0.6667, 0.1795], ["N", 0.8333, 0.1667, 0.1795], ["Ga", 0.0, 0.5, 0.2212], ["Ga", 0.1667, 0.8333, 0.2212], ["Ga", 0.0, 0.0, 0.2212], ["Ga", 0.1667, 0.3333, 0.2212], ["Ga", 0.3333, 0.6667, 0.2212], ["Ga", 0.3333, 0.1667, 0.2212], ["Ga", 0.5, 0.5, 0.2212], ["Ga", 0.6667, 0.8333, 0.2212], ["Ga", 0.5, 0.0, 0.2212], ["Ga", 0.6667, 0.3333, 0.2212], ["Ga", 0.8333, 0.6667, 0.2212], ["Ga", 0.8333, 0.1667, 0.2212], ["N", 0.1667, 0.6667, 0.2348], ["N", 0.3333, 1.0, 0.2348], ["N", 0.1667, 0.1667, 0.2348], ["N", 0.3333, 0.5, 0.2348], ["N", 0.5, 0.8333, 0.2348], ["N", 0.5, 0.3333, 0.2348], ["N", 0.6667, 0.6667, 0.2348], ["N", 0.8333, 1.0, 0.2348], ["N", 0.6667, 0.1667, 0.2348], ["N", 0.8333, 0.5, 0.2348], ["N", 0.0, 0.8333, 0.2348], ["N", 1.0, 0.3333, 0.2348], ["H", 0.3333, 1.0, 0.2565], ["H", 0.1667, 0.1667, 0.2565], ["H", 0.3333, 0.5, 0.2565], ["H", 0.5, 0.8333, 0.2565], ["H", 0.6667, 0.6667, 0.2565], ["H", 0.6667, 0.1667, 0.2565], ["H", 0.8333, 0.5, 0.2565], ["H", 0.0, 0.8333, 0.2565], ["H", 1.0, 0.3333, 0.2565], ["O", 0.2381, 0.3393, 0.9619], ["B", 0.4778, 0.741, 0.7632], ["O", 0.0675, 0.4586, 0.7814], ["O", 0.5871, 0.0827, 0.7704], ["O", 0.3226, 0.2401, 0.793], ["O", 0.1969, 0.8626, 0.9624], ["Sc", 0.6477, 0.5987, 0.764], ["B", 0.5541, 0.7848, 0.8922], ["Sc", 0.3705, 0.456, 0.8014], ["O", 0.1921, 0.7279, 0.6711], ["B", 0.8698, 0.6136, 0.8827], ["B", 0.3185, 0.9169, 0.8165], ["Sc", 0.8909, 0.0121, 0.7774], ["O", 0.3588, 0.6803, 0.6377], ["O", 0.2545, 0.606, 0.9636], ["B", 0.8972, 0.617, 0.7861], ["B", 0.2698, 0.4384, 0.8506], ["Sc", 0.5166, 0.1789, 0.8604], ["O", 0.2357, 0.4878, 0.8261], ["Sc", 0.4692, 0.2116, 0.7702], ["B", 0.5018, 0.343, 0.9137], ["B", 0.4733, 0.9619, 0.7781], ["B", 0.641, 0.4669, 0.6436], ["O", 0.6261, 0.2995, 0.7998], ["O", 0.7807, 0.206, 0.6825], ["Sc", 0.6125, 0.1715, 0.6616], ["B", 0.3699, 0.4051, 0.9498], ["O", 0.3996, 0.4129, 0.68], ["O", 0.9229, 0.5797, 0.9031], ["O", 0.9176, 0.211, 0.7783], ["O", 0.6825, 0.8173, 0.9612], ["O", 0.2786, 0.114, 0.9643], ["O", 0.9752, 0.1937, 0.6632], ["O", 0.5954, 0.3755, 0.8455], ["Sc", 0.7951, 0.9826, 0.9346], ["O", 0.6987, 0.5108, 0.673], ["O", 0.583, 0.8345, 0.6887], ["B", 0.182, 0.1949, 0.7891], ["O", 0.2995, 0.1473, 0.6369], ["B", 0.2291, 0.9857, 0.9514], ["O", 0.6798, 0.1627, 0.8467], ["O", 0.0909, 0.1542, 0.7002], ["O", 0.8416, 0.617, 0.7628], ["O", 0.7428, 0.8026, 0.7844], ["B", 0.6618, 0.16, 0.9601], ["B", 0.2345, 0.0322, 0.7201], ["O", 0.9062, 0.9991, 0.733], ["Sc", 0.8164, 0.4836, 0.9395], ["B", 0.9493, 0.9265, 0.902], ["O", 0.9548, 0.6685, 0.6713], ["Sc", 0.7445, 0.8367, 0.7079], ["O", 0.1158, 0.5976, 0.8613], ["B", 0.8538, 0.1976, 0.6605], ["O", 0.2401, 0.7773, 0.8195], ["O", 0.0039, 0.5253, 0.9624], ["Sc", 0.6641, 0.6634, 0.9338], ["O", 0.4751, 0.0154, 0.6923], ["O", 0.4543, 0.8292, 0.7797], ["O", 0.0353, 0.8946, 0.8858], ["O", 0.79, 0.1781, 0.6343], ["O", 0.1384, 0.0414, 0.7372], ["Sc", 0.2895, 0.7843, 0.8631], ["B", 0.4624, 0.1145, 0.7059], ["O", 0.7801, 0.6033, 0.6328], ["O", 0.6288, 0.4591, 0.9197], ["O", 0.8984, 0.3359, 0.8311], ["O", 0.5885, 0.4967, 0.8051], ["O", 0.3654, 0.9815, 0.7894], ["B", 0.7003, 0.8429, 0.8095], ["O", 0.9913, 0.06, 0.9624], ["O", 0.7953, 0.6217, 0.9611], ["O", 0.485, 0.5144, 0.9615], ["B", 0.8437, 0.8993, 0.6472], ["Sc", 0.1446, 0.162, 0.9348], ["O", 0.3506, 0.6751, 0.6993], ["Sc", 0.7444, 0.1787, 0.8037], ["O", 0.8038, 0.6362, 0.8639], ["B", 0.0478, 0.331, 0.7796], ["O", 0.4972, 0.998, 0.6367], ["B", 0.0415, 0.0652, 0.7231], ["O", 0.9804, 0.0631, 0.9065], ["B", 0.6076, 0.3916, 0.8168], ["B", 0.8271, 0.6081, 0.6607], ["O", 0.1119, 0.3821, 0.6948], ["B", 0.8137, 0.271, 0.8546], ["Sc", 0.0866, 0.5513, 0.8193], ["O", 0.3716, 0.998, 0.8405], ["O", 0.9699, 0.9828, 0.6327], ["Sc", 0.6023, 0.5932, 0.8546], ["O", 0.639, 0.3432, 0.6351], ["O", 0.044, 0.4931, 0.6372], ["O", 0.7772, 0.1394, 0.9602], ["O", 0.9453, 0.6168, 0.8101], ["O", 0.4831, 0.2339, 0.8981], ["O", 0.8652, 0.8749, 0.6748], ["O", 0.2053, 0.9832, 0.6938], ["B", 0.1292, 0.5384, 0.9501], ["O", 0.7168, 0.8449, 0.635], ["O", 0.1152, 0.8373, 0.6376], ["Sc", 0.0544, 0.4369, 0.8864], ["O", 0.377, 0.3375, 0.9253], ["O", 0.4612, 0.6175, 0.7731], ["O", 0.1857, 0.3771, 0.8725], ["O", 0.5756, 0.6671, 0.8941], ["O", 0.4469, 0.7701, 0.876], ["O", 0.6658, 0.6422, 0.7218], ["Sc", 0.1398, 0.0294, 0.6588], ["B", 0.0578, 0.2514, 0.6873], ["O", 0.5369, 0.2481, 0.6963], ["O", 0.3725, 0.0875, 0.7305], ["Sc", 0.191, 0.5347, 0.665], ["O", 0.5146, 0.4736, 0.6353], ["O", 0.6401, 0.9013, 0.9075], ["O", 0.5299, 0.0543, 0.9629], ["O", 0.2615, 0.3901, 0.6385], ["O", 0.8496, 0.302, 0.882], ["O", 0.5324, 0.7877, 0.7364], ["O", 0.8409, 0.8262, 0.9168], ["O", 0.1682, 0.3119, 0.7805], ["O", 0.235, 0.865, 0.8935], ["O", 0.7415, 0.9858, 0.8081], ["Sc", 0.5498, 0.4388, 0.7067], ["B", 0.4794, 0.7555, 0.7085], ["O", 0.1848, 0.0, 0.9242], ["Sc", 0.4129, 0.8373, 0.6657], ["O", 0.1107, 0.4691, 0.9258], ["B", 0.3838, 0.4173, 0.652], ["B", 0.1525, 0.913, 0.8999], ["O", 0.6925, 0.3004, 0.9621], ["O", 0.6423, 0.7573, 0.8316], ["B", 0.0903, 0.7415, 0.6594], ["O", 0.3992, 0.449, 0.8462], ["O", 0.0727, 0.07, 0.7944], ["O", 0.5279, 0.3893, 0.7487]]}, "structure_after_r2scan": {"lattice_angstrom": [[9.567, 5.524, 0.0], [-9.567, 5.524, 0.0], [0.0, 0.0, 46.969]], "sites_fractional": [["Ga", 0.0083, 0.4985, 0.6001], ["Ga", 0.1639, 0.8328, 0.598], ["Ga", 0.9964, 0.0013, 0.5942], ["Ga", 0.1801, 0.3401, 0.6002], ["Ga", 0.3384, 0.6706, 0.599], ["Ga", 0.3315, 0.1636, 0.5986], ["Ga", 0.5012, 0.4995, 0.5947], ["Ga", 0.672, 0.8363, 0.5969], ["Ga", 0.5005, 0.999, 0.5978], ["Ga", 0.6656, 0.332, 0.5955], ["Ga", 0.8339, 0.6627, 0.5942], ["Ga", 0.8331, 0.17, 0.596], ["N", 0.17, 0.6698, 0.5847], ["N", 0.3314, 0.9974, 0.5844], ["N", 0.1673, 0.1694, 0.5843], ["N", 0.3375, 0.5047, 0.5835], ["N", 0.5047, 0.8349, 0.584], ["N", 0.4969, 0.3301, 0.5829], ["N", 0.6681, 0.6663, 0.5829], ["N", 0.8325, 0.0044, 0.5821], ["N", 0.6637, 0.1665, 0.5826], ["N", 0.839, 0.4965, 0.5837], ["N", 0.9986, 0.8323, 0.583], ["N", 0.0086, 0.333, 0.585], ["Ga", 0.1671, 0.6671, 0.543], ["Ga", 0.3331, 0.9997, 0.5427], ["Ga", 0.1676, 0.1687, 0.5426], ["Ga", 0.3329, 0.5007, 0.5422], ["Ga", 0.5002, 0.8334, 0.5426], ["Ga", 0.499, 0.332, 0.5417], ["Ga", 0.6665, 0.667, 0.5415], ["Ga", 0.8327, 0.0008, 0.5414], ["Ga", 0.6657, 0.1661, 0.5417], ["Ga", 0.835, 0.4988, 0.5421], ["Ga", 0.0006, 0.8332, 0.5415], ["Ga", 0.0022, 0.3337, 0.5431], ["N", 0.0, 0.5, 0.5284], ["N", 0.1667, 0.8333, 0.5284], ["N", 0.0, 0.0, 0.5284], ["N", 0.1667, 0.3333, 0.5284], ["N", 0.3333, 0.6667, 0.5284], ["N", 0.3333, 0.1667, 0.5284], ["N", 0.5, 0.5, 0.5284], ["N", 0.6667, 0.8333, 0.5284], ["N", 0.5, 0.0, 0.5284], ["N", 0.6667, 0.3333, 0.5284], ["N", 0.8333, 0.6667, 0.5284], ["N", 0.8333, 0.1667, 0.5284], ["Ga", 0.0, 0.5, 0.4868], ["Ga", 0.1667, 0.8333, 0.4868], ["Ga", 0.0, 0.0, 0.4868], ["Ga", 0.1667, 0.3333, 0.4868], ["Ga", 0.3333, 0.6667, 0.4868], ["Ga", 0.3333, 0.1667, 0.4868], ["Ga", 0.5, 0.5, 0.4868], ["Ga", 0.6667, 0.8333, 0.4868], ["Ga", 0.5, 0.0, 0.4868], ["Ga", 0.6667, 0.3333, 0.4868], ["Ga", 0.8333, 0.6667, 0.4868], ["Ga", 0.8333, 0.1667, 0.4868], ["N", 0.1667, 0.6667, 0.4731], ["N", 0.3333, 1.0, 0.4731], ["N", 0.1667, 0.1667, 0.4731], ["N", 0.3333, 0.5, 0.4731], ["N", 0.5, 0.8333, 0.4731], ["N", 0.5, 0.3333, 0.4731], ["N", 0.6667, 0.6667, 0.4731], ["N", 0.8333, 1.0, 0.4731], ["N", 0.6667, 0.1667, 0.4731], ["N", 0.8333, 0.5, 0.4731], ["N", 0.0, 0.8333, 0.4731], ["N", 1.0, 0.3333, 0.4731], ["Ga", 0.1667, 0.6667, 0.4315], ["Ga", 0.3333, 1.0, 0.4315], ["Ga", 0.1667, 0.1667, 0.4315], ["Ga", 0.3333, 0.5, 0.4315], ["Ga", 0.5, 0.8333, 0.4315], ["Ga", 0.5, 0.3333, 0.4315], ["Ga", 0.6667, 0.6667, 0.4315], ["Ga", 0.8333, 1.0, 0.4315], ["Ga", 0.6667, 0.1667, 0.4315], ["Ga", 0.8333, 0.5, 0.4315], ["Ga", 0.0, 0.8333, 0.4315], ["Ga", 1.0, 0.3333, 0.4315], ["N", 0.0, 0.5, 0.4178], ["N", 0.1667, 0.8333, 0.4178], ["N", 0.0, 0.0, 0.4178], ["N", 0.1667, 0.3333, 0.4178], ["N", 0.3333, 0.6667, 0.4178], ["N", 0.3333, 0.1667, 0.4178], ["N", 0.5, 0.5, 0.4178], ["N", 0.6667, 0.8333, 0.4178], ["N", 0.5, 0.0, 0.4178], ["N", 0.6667, 0.3333, 0.4178], ["N", 0.8333, 0.6667, 0.4178], ["N", 0.8333, 0.1667, 0.4178], ["Ga", 0.0, 0.5, 0.3762], ["Ga", 0.1667, 0.8333, 0.3762], ["Ga", 0.0, 0.0, 0.3762], ["Ga", 0.1667, 0.3333, 0.3762], ["Ga", 0.3333, 0.6667, 0.3762], ["Ga", 0.3333, 0.1667, 0.3762], ["Ga", 0.5, 0.5, 0.3762], ["Ga", 0.6667, 0.8333, 0.3762], ["Ga", 0.5, 0.0, 0.3762], ["Ga", 0.6667, 0.3333, 0.3762], ["Ga", 0.8333, 0.6667, 0.3762], ["Ga", 0.8333, 0.1667, 0.3762], ["N", 0.1667, 0.6667, 0.3626], ["N", 0.3333, 1.0, 0.3626], ["N", 0.1667, 0.1667, 0.3626], ["N", 0.3333, 0.5, 0.3626], ["N", 0.5, 0.8333, 0.3626], ["N", 0.5, 0.3333, 0.3626], ["N", 0.6667, 0.6667, 0.3626], ["N", 0.8333, 1.0, 0.3626], ["N", 0.6667, 0.1667, 0.3626], ["N", 0.8333, 0.5, 0.3626], ["N", 0.0, 0.8333, 0.3626], ["N", 1.0, 0.3333, 0.3626], ["H", 0.3333, 1.0, 0.3408], ["H", 0.1667, 0.1667, 0.3408], ["H", 0.3333, 0.5, 0.3408], ["H", 0.5, 0.8333, 0.3408], ["H", 0.6667, 0.6667, 0.3408], ["H", 0.6667, 0.1667, 0.3408], ["H", 0.8333, 0.5, 0.3408], ["H", 0.0, 0.8333, 0.3408], ["H", 1.0, 0.3333, 0.3408], ["Ga", 0.9999, 0.5035, 0.0015], ["Ga", 0.1682, 0.8351, 0.0008], ["Ga", 0.9979, 0.0063, 0.9991], ["Ga", 0.1759, 0.3356, 0.0001], ["Ga", 0.3219, 0.6611, 0.9992], ["Ga", 0.3283, 0.1599, 0.0019], ["Ga", 0.5001, 0.5047, 0.0014], ["Ga", 0.6651, 0.8305, 0.9992], ["Ga", 0.4988, 0.0001, 0.0005], ["Ga", 0.6669, 0.3303, 0.0015], ["Ga", 0.8305, 0.6654, 0.9991], ["Ga", 0.8325, 0.1639, 0.0001], ["N", 0.1632, 0.6692, 0.0152], ["N", 0.3353, 0.9994, 0.0153], ["N", 0.166, 0.1673, 0.0148], ["N", 0.3342, 0.5027, 0.0147], ["N", 0.4946, 0.8288, 0.0116], ["N", 0.4984, 0.3324, 0.0121], ["N", 0.6668, 0.6663, 0.0142], ["N", 0.8291, 0.9985, 0.014], ["N", 0.6684, 0.1661, 0.0153], ["N", 0.8311, 0.499, 0.0141], ["N", 0.9977, 0.8358, 0.0118], ["N", 0.0034, 0.3331, 0.0115], ["Ga", 0.1669, 0.6676, 0.0558], ["Ga", 0.3339, 0.9996, 0.056], ["Ga", 0.166, 0.1665, 0.0556], ["Ga", 0.3332, 0.5006, 0.0556], ["Ga", 0.4991, 0.8324, 0.0543], ["Ga", 0.4997, 0.3332, 0.055], ["Ga", 0.6672, 0.6671, 0.0554], ["Ga", 0.8327, 0.9996, 0.0551], ["Ga", 0.6669, 0.1662, 0.0559], ["Ga", 0.8331, 0.5004, 0.0555], ["Ga", 0.9995, 0.8339, 0.0543], ["Ga", 0.0006, 0.3328, 0.0546], ["N", 0.0, 0.5, 0.0689], ["N", 0.1667, 0.8333, 0.0689], ["N", 0.0, 0.0, 0.0689], ["N", 0.1667, 0.3333, 0.0689], ["N", 0.3333, 0.6667, 0.0689], ["N", 0.3333, 0.1667, 0.0689], ["N", 0.5, 0.5, 0.0689], ["N", 0.6667, 0.8333, 0.0689], ["N", 0.5, 0.0, 0.0689], ["N", 0.6667, 0.3333, 0.0689], ["N", 0.8333, 0.6667, 0.0689], ["N", 0.8333, 0.1667, 0.0689], ["Ga", 0.0, 0.5, 0.1106], ["Ga", 0.1667, 0.8333, 0.1106], ["Ga", 0.0, 0.0, 0.1106], ["Ga", 0.1667, 0.3333, 0.1106], ["Ga", 0.3333, 0.6667, 0.1106], ["Ga", 0.3333, 0.1667, 0.1106], ["Ga", 0.5, 0.5, 0.1106], ["Ga", 0.6667, 0.8333, 0.1106], ["Ga", 0.5, 0.0, 0.1106], ["Ga", 0.6667, 0.3333, 0.1106], ["Ga", 0.8333, 0.6667, 0.1106], ["Ga", 0.8333, 0.1667, 0.1106], ["N", 0.1667, 0.6667, 0.1242], ["N", 0.3333, 1.0, 0.1242], ["N", 0.1667, 0.1667, 0.1242], ["N", 0.3333, 0.5, 0.1242], ["N", 0.5, 0.8333, 0.1242], ["N", 0.5, 0.3333, 0.1242], ["N", 0.6667, 0.6667, 0.1242], ["N", 0.8333, 1.0, 0.1242], ["N", 0.6667, 0.1667, 0.1242], ["N", 0.8333, 0.5, 0.1242], ["N", 0.0, 0.8333, 0.1242], ["N", 1.0, 0.3333, 0.1242], ["Ga", 0.1667, 0.6667, 0.1659], ["Ga", 0.3333, 1.0, 0.1659], ["Ga", 0.1667, 0.1667, 0.1659], ["Ga", 0.3333, 0.5, 0.1659], ["Ga", 0.5, 0.8333, 0.1659], ["Ga", 0.5, 0.3333, 0.1659], ["Ga", 0.6667, 0.6667, 0.1659], ["Ga", 0.8333, 1.0, 0.1659], ["Ga", 0.6667, 0.1667, 0.1659], ["Ga", 0.8333, 0.5, 0.1659], ["Ga", 0.0, 0.8333, 0.1659], ["Ga", 1.0, 0.3333, 0.1659], ["N", 0.0, 0.5, 0.1795], ["N", 0.1667, 0.8333, 0.1795], ["N", 0.0, 0.0, 0.1795], ["N", 0.1667, 0.3333, 0.1795], ["N", 0.3333, 0.6667, 0.1795], ["N", 0.3333, 0.1667, 0.1795], ["N", 0.5, 0.5, 0.1795], ["N", 0.6667, 0.8333, 0.1795], ["N", 0.5, 0.0, 0.1795], ["N", 0.6667, 0.3333, 0.1795], ["N", 0.8333, 0.6667, 0.1795], ["N", 0.8333, 0.1667, 0.1795], ["Ga", 0.0, 0.5, 0.2212], ["Ga", 0.1667, 0.8333, 0.2212], ["Ga", 0.0, 0.0, 0.2212], ["Ga", 0.1667, 0.3333, 0.2212], ["Ga", 0.3333, 0.6667, 0.2212], ["Ga", 0.3333, 0.1667, 0.2212], ["Ga", 0.5, 0.5, 0.2212], ["Ga", 0.6667, 0.8333, 0.2212], ["Ga", 0.5, 0.0, 0.2212], ["Ga", 0.6667, 0.3333, 0.2212], ["Ga", 0.8333, 0.6667, 0.2212], ["Ga", 0.8333, 0.1667, 0.2212], ["N", 0.1667, 0.6667, 0.2348], ["N", 0.3333, 1.0, 0.2348], ["N", 0.1667, 0.1667, 0.2348], ["N", 0.3333, 0.5, 0.2348], ["N", 0.5, 0.8333, 0.2348], ["N", 0.5, 0.3333, 0.2348], ["N", 0.6667, 0.6667, 0.2348], ["N", 0.8333, 1.0, 0.2348], ["N", 0.6667, 0.1667, 0.2348], ["N", 0.8333, 0.5, 0.2348], ["N", 0.0, 0.8333, 0.2348], ["N", 1.0, 0.3333, 0.2348], ["H", 0.3333, 1.0, 0.2565], ["H", 0.1667, 0.1667, 0.2565], ["H", 0.3333, 0.5, 0.2565], ["H", 0.5, 0.8333, 0.2565], ["H", 0.6667, 0.6667, 0.2565], ["H", 0.6667, 0.1667, 0.2565], ["H", 0.8333, 0.5, 0.2565], ["H", 0.0, 0.8333, 0.2565], ["H", 1.0, 0.3333, 0.2565], ["O", 0.2408, 0.3387, 0.962], ["B", 0.479, 0.7383, 0.7625], ["O", 0.0703, 0.4608, 0.7808], ["O", 0.5895, 0.0814, 0.7698], ["O", 0.3251, 0.2416, 0.7914], ["O", 0.1994, 0.8616, 0.9624], ["Sc", 0.6516, 0.5978, 0.7637], ["B", 0.5593, 0.7841, 0.8916], ["Sc", 0.3714, 0.4548, 0.8011], ["O", 0.1931, 0.7252, 0.6717], ["B", 0.875, 0.6179, 0.8822], ["B", 0.3227, 0.9149, 0.8164], ["Sc", 0.8934, 0.0146, 0.7755], ["O", 0.3576, 0.679, 0.6375], ["O", 0.2539, 0.6033, 0.9633], ["B", 0.9028, 0.6188, 0.786], ["B", 0.272, 0.4365, 0.8505], ["Sc", 0.5181, 0.1785, 0.8602], ["O", 0.2329, 0.4803, 0.8259], ["Sc", 0.4729, 0.2109, 0.7696], ["B", 0.5038, 0.3445, 0.9134], ["B", 0.4758, 0.9604, 0.7775], ["B", 0.6435, 0.4679, 0.6435], ["O", 0.6288, 0.299, 0.7996], ["O", 0.7872, 0.2031, 0.6815], ["Sc", 0.6166, 0.1711, 0.6614], ["B", 0.372, 0.406, 0.9497], ["O", 0.403, 0.4085, 0.6799], ["O", 0.9266, 0.5858, 0.9032], ["O", 0.9202, 0.2131, 0.7777], ["O", 0.686, 0.8182, 0.9611], ["O", 0.2826, 0.1141, 0.9639], ["O", 0.9823, 0.2036, 0.6584], ["O", 0.5972, 0.3745, 0.8452], ["Sc", 0.7997, 0.984, 0.9343], ["O", 0.7012, 0.5119, 0.673], ["O", 0.5792, 0.8258, 0.6877], ["B", 0.1846, 0.1963, 0.7871], ["O", 0.2986, 0.1456, 0.6367], ["B", 0.2315, 0.9848, 0.9513], ["O", 0.6825, 0.1652, 0.8461], ["O", 0.0809, 0.1359, 0.6945], ["O", 0.846, 0.6169, 0.7626], ["O", 0.7449, 0.805, 0.7828], ["B", 0.6638, 0.1606, 0.9599], ["B", 0.241, 0.0355, 0.719], ["O", 0.911, 0.0009, 0.7311], ["Sc", 0.8193, 0.4851, 0.9389], ["B", 0.9541, 0.9264, 0.902], ["O", 0.9565, 0.6666, 0.6713], ["Sc", 0.7415, 0.8334, 0.7078], ["O", 0.1206, 0.5961, 0.8614], ["B", 0.8567, 0.1999, 0.6584], ["O", 0.2464, 0.7751, 0.8192], ["O", 0.0035, 0.5231, 0.9623], ["Sc", 0.6658, 0.6647, 0.9332], ["O", 0.4822, 0.0143, 0.6927], ["O", 0.4558, 0.8276, 0.7786], ["O", 0.0384, 0.8926, 0.8857], ["O", 0.786, 0.1797, 0.633], ["O", 0.1478, 0.0561, 0.7348], ["Sc", 0.2938, 0.784, 0.8631], ["B", 0.4699, 0.1137, 0.7061], ["O", 0.7818, 0.6045, 0.6328], ["O", 0.6311, 0.4593, 0.9193], ["O", 0.9021, 0.3369, 0.8307], ["O", 0.5917, 0.4964, 0.8049], ["O", 0.3695, 0.9807, 0.7896], ["B", 0.7032, 0.8446, 0.8082], ["O", 0.9946, 0.0601, 0.9621], ["O", 0.7963, 0.621, 0.961], ["O", 0.4871, 0.5158, 0.9614], ["B", 0.8402, 0.8923, 0.647], ["Sc", 0.1495, 0.1622, 0.9346], ["O", 0.3478, 0.6656, 0.6989], ["Sc", 0.7476, 0.1792, 0.8031], ["O", 0.809, 0.6377, 0.863], ["B", 0.0506, 0.333, 0.7787], ["O", 0.495, 0.9973, 0.6368], ["B", 0.0439, 0.0646, 0.7201], ["O", 0.9861, 0.0636, 0.9063], ["B", 0.6103, 0.391, 0.8165], ["B", 0.829, 0.6097, 0.6607], ["O", 0.1166, 0.3715, 0.6939], ["B", 0.8163, 0.2735, 0.8541], ["Sc", 0.09, 0.5502, 0.819], ["O", 0.3739, 0.9961, 0.8405], ["O", 0.9682, 0.9747, 0.633], ["Sc", 0.6077, 0.5946, 0.8532], ["O", 0.6419, 0.3442, 0.6352], ["O", 0.0446, 0.4948, 0.6373], ["O", 0.7791, 0.1396, 0.9602], ["O", 0.951, 0.6194, 0.81], ["O", 0.4831, 0.2348, 0.8976], ["O", 0.857, 0.8614, 0.6744], ["O", 0.2106, 0.9788, 0.6934], ["B", 0.1279, 0.5339, 0.95], ["O", 0.7148, 0.8446, 0.6346], ["O", 0.1182, 0.8331, 0.6374], ["Sc", 0.0578, 0.4338, 0.886], ["O", 0.3793, 0.3396, 0.9251], ["O", 0.4634, 0.6158, 0.7728], ["O", 0.1909, 0.375, 0.873], ["O", 0.5812, 0.6668, 0.8932], ["O", 0.4535, 0.7715, 0.8753], ["O", 0.6664, 0.6399, 0.7217], ["Sc", 0.1407, 0.0242, 0.6587], ["B", 0.0597, 0.2458, 0.6835], ["O", 0.5445, 0.2475, 0.6964], ["O", 0.3776, 0.088, 0.7301], ["Sc", 0.1915, 0.5327, 0.6654], ["O", 0.5172, 0.4743, 0.6353], ["O", 0.6453, 0.8993, 0.9075], ["O", 0.532, 0.0548, 0.9627], ["O", 0.2648, 0.3898, 0.6385], ["O", 0.851, 0.3056, 0.8815], ["O", 0.531, 0.7827, 0.7354], ["O", 0.8459, 0.8269, 0.917], ["O", 0.1709, 0.314, 0.7792], ["O", 0.2405, 0.8662, 0.8937], ["O", 0.7441, 0.9873, 0.8069], ["Sc", 0.5537, 0.4366, 0.7066], ["B", 0.4767, 0.7476, 0.7077], ["O", 0.1848, 0.9971, 0.9243], ["Sc", 0.4117, 0.8356, 0.6655], ["O", 0.1068, 0.4613, 0.926], ["B", 0.3865, 0.4158, 0.652], ["B", 0.1553, 0.9114, 0.8998], ["O", 0.6948, 0.3012, 0.9619], ["O", 0.6448, 0.7577, 0.8301], ["B", 0.0916, 0.7374, 0.6593], ["O", 0.4037, 0.4531, 0.8456], ["O", 0.0754, 0.0704, 0.7917], ["O", 0.5349, 0.3889, 0.7487]]}, "definitions": "The barrier for holes is the channel's valence edge less the insulator's, and that for electrons is the insulator's conduction edge less the channel's. By our own rule, the glass's valence edge passes over one filled level for every 20 anions, which in oxides usually puts it 0.2 to 0.7 eV under the highest, and with nitrogen can put it further. Its conduction edge passes over up to as many empty levels that are spread over fewer than ten atoms.", "run_times": ["r²SCAN and HSE06 on the channel's crystal (4 atoms): 11 s on 16 vCPUs (Intel Xeon).", "melt, quench and vibrations of the glass with PET-MAD, 6 runs (120 atoms): 2,357 to 3,299 s each on 4 vCPUs (AMD EPYC).", "r²SCAN relaxation of the glass in the DFT code, 6 runs (120 atoms): 150 to 556 s each on 16 vCPUs (AMD EPYC).", "levels of the glass in the DFT code, once with HSE06 and twice with dielectric-dependent PBE0, 6 runs (120 atoms): 279 to 596 s each on 16 vCPUs (AMD EPYC, Intel Xeon).", "melt and quench of the insulator on the channel with PET-MAD, 10 runs (302 atoms): 1,391 to 3,081 s each on 16 vCPUs (AMD EPYC, Intel Xeon).", "r²SCAN relaxation of the stack in the DFT code, 10 runs (392 atoms): 294 to 1,045 s each on 16 vCPUs (AMD EPYC, Intel Xeon)."]}